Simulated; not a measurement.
{"formula": "C16H13NO3", "space_group": "P2_1", "property": "Bader charges", "method": {"name": "r²SCAN+rVV10, with Bader's analysis of the density", "program": "our DFT code", "known_error": "In our tests on over 100 crystals, our DFT code's and VASP's mean charges of an element differed by 0.01 e in the median, and by about 0.3 e at most, in perchlorates, where our DFT code's match a calculation with all the electrons."}, "notes": ["Sites are numbered by element in the order of the structure's list, and are given only where an element's atoms differ by 0.05 e or more.", "A Bader charge is not an oxidation state: in a salt it's usually smaller, and in an alloy it also counts how the atoms share the space.", "Our own script averages the atoms' charges, and gives any maximum of the density on a bond between two like atoms of a non-metal or metalloid to those atoms.", "The remaining notes are on the crystal's structure and ground state.", "In a crystal of molecules, the gap in r²SCAN+rVV10 was typically 35 to 45% narrower than by G₀W₀ in our tests."], "structure": {"cell": {"a": 3.842, "b": 14.092, "c": 10.982, "beta": 94.14}, "sites": [["C", "2a", 0.0744, 0, 0.159], ["C", "2a", 0.0482, 0.6981, 0.7691], ["C", "2a", 0.0984, 0.1586, 0.7567], ["C", "2a", 0.1053, 0.7903, 0.7327], ["C", "2a", 0.1415, 0.2545, 0.731], ["C", "2a", 0.1222, 0.5684, 0.9252], ["C", "2a", 0.1886, 0.9877, 0.6735], ["C", "2a", 0.2037, 0.0938, 0.6721], ["C", "2a", 0.1748, 0.6658, 0.8846], ["C", "2a", 0.2852, 0.2849, 0.6243], ["C", "2a", 0.2897, 0.8538, 0.812], ["C", "2a", 0.3484, 0.1236, 0.5665], ["C", "2a", 0.3925, 0.2191, 0.5404], ["C", "2a", 0.3629, 0.7297, 0.9626], ["C", "2a", 0.4201, 0.8217, 0.9279], ["C", "2a", 0.4517, 0.0394, 0.4991], ["H", "2a", 0.0147, 0.6353, 0.1607], ["H", "2a", 0.0944, 0.1505, 0.2938], ["H", "2a", 0.0102, 0.8129, 0.6421], ["H", "2a", 0.0763, 0.4603, 0.3436], ["H", "2a", 0.1324, 0.9364, 0.108], ["H", "2a", 0.0601, 0.3068, 0.7954], ["H", "2a", 0.0833, 0.482, 0.7651], ["H", "2a", 0.3147, 0.0307, 0.2006], ["H", "2a", 0.3162, 0.3602, 0.6077], ["H", "2a", 0.492, 0.9873, 0.8403], ["H", "2a", 0.4659, 0.7046, 0.0512], ["H", "2a", 0.4295, 0.3705, 0.0129], ["H", "2a", 0.5117, 0.2409, 0.4583], ["O", "2a", 0.2418, 0.5413, 0.0268], ["O", "2a", 0.3634, 0.9607, 0.5617], ["O", "2a", 0.3998, 0.5339, 0.5941], ["N", "2a", 0.3514, 0.9459, 0.779]], "relaxed_in": "r²SCAN+rVV10", "starting_structure": "a measured one from the Crystallography Open Database"}, "values": {"mean_charges_e": {"C": 0.22, "H": 0.11, "O": -1.18, "N": -1.31}, "charges_of_unlike_sites_e": {"C1": -0.07, "C2": -0.02, "C3": -0.02, "C4": -0.03, "C5": -0.03, "C6": 0.96, "C7": 0.82, "C8": -0.05, "C9": -0.02, "C10": -0.02, "C11": 0.45, "C12": -0.03, "C13": -0.01, "C14": -0.04, "C15": -0.02, "C16": 1.6, "H1": 0.11, "H2": 0.08, "H3": 0.05, "H4": 0.1, "H5": 0.03, "H6": 0.06, "H7": 0.07, "H8": 0.07, "H9": 0.1, "H10": 0.5, "H11": 0.07, "H12": 0.07, "H13": 0.09, "O1": -1.23, "O2": -1.08, "O3": -1.24}, "mean_basin_volumes_Å3": {"C": 9.7, "H": 5.8, "O": 16.8, "N": 13.3}}, "ground_state": {"method": "r²SCAN+rVV10", "program": "our DFT code", "energy_above_hull_meV_per_atom": 186, "magnetic_order": "none"}, "notes_on_the_results": {"notes": ["The remaining notes are on the crystal's structure and ground state.", "Its volume ends 7% smaller than in the measured structure from which it began. The calculation leaves out thermal and zero-point expansion."]}, "run_times": {"this_property": ["Our DFT code, r²SCAN+rVV10 single point with Bader charges (66 atoms, 72 k-points): 39 s on 16 vCPUs (Intel Xeon)."]}}